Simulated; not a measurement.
{"formula": "BaSr3Co4O12", "space_group": "P1", "property": "relaxed structure and formation energy", "method": {"name": "r²SCAN+U (U = 2.3 eV on Co)", "program": "dft", "known_error": "On oxides and halides with a U in our tests, it missed measured formation enthalpies by 0.03 eV per atom and volumes by 1% on average. Its competing phases and elements may have used one too. Put on one zero, their energies agreed within 0.13 meV per atom in nine of ten, but about one magnetic run in fifty ended in another state."}, "notes": ["A learned potential took the relaxation's first steps, and DFT finished it. No distortion of lower symmetry was looked for, except any that an order of spins or orbitals brings, so the crystal may be unstable against one.", "The hull is built from a list of measured and predicted phases of these elements, in the same method. Most of those were relaxed by a learned potential and then loosely by DFT, which in a few left the potential's cell as it was.", "The energies of the metals with a U, and of O₂, F₂ and Cl₂, each have a shift that is fitted to measured formation enthalpies.", "A label such as Sr1 counts that element's sites, in the structure's order.", "The formation energy is relative to bcc Ba, fcc Sr (ferromagnetic in r²SCAN, unlike the real metal; the moments lower that metal by about 8 meV per Sr atom), Co's fitted energy and O₂'s fitted energy.", "Its gap is called direct or indirect in the zone of the magnetic cell, which is twice as large as the crystal's primitive cell and folds its bands.", "In our tests on oxides, the gap in r²SCAN with a U missed measured ones by 0.5 eV on average, and was about as often too wide as too narrow.", "r²SCAN+U can choose the wrong magnetic order, or give one to a crystal that really has none.", "With a U, an order of the d orbitals can distort a crystal far more than it really does."], "caution": "Some of these results are doubtful; see the notes after them.", "values": {"formation_energy_eV_per_atom": -1.941, "energy_above_hull_meV_per_atom": 8, "band_gap_eV": 1.67, "gap_is_direct": false, "least_direct_gap_eV": 1.68, "density_g_per_cm3": 5.49, "volume_Å3_per_atom": 12.53, "magnetic_order": "antiferromagnetic", "kind_of_order_is_decided_in_this_method": false, "net_moment_μB_per_formula_unit": 0.0, "dimensions_of_bonding": 3, "is_polar": true, "nearest_neighbours_Å": {"Co–O": 1.82, "Sr–O": 2.52, "Ba–O": 2.68}, "neighbours": {"Ba": "12 O (9 at 2.68 to 2.84 and 3 at 3.24 to 3.35 Å) [distorted BaO₁₂ anticuboctahedron]", "Sr1 and Sr3": "9 O at 2.52 to 2.80 Å [3 more O at 3.37 to 3.41 Å]", "Sr2": "12 O (9 at 2.62 to 2.81 and 3 at 3.25 to 3.40 Å) and 3 Co (2 at 3.27 and 1 at 3.30 Å) [distorted SrO₁₂ anticuboctahedron]", "Co1, Co2, Co3 and Co4": "6 O at 1.82 to 1.91 Å [CoO₆ octahedron, angles 80 to 100°]", "O1 and O2": "2 Co at 1.86 to 1.90 Å (81° apart), 3 Sr (2 at 2.62 to 2.71 and 1 at 3.36 to 3.40 Å) and 1 Ba at 2.83 to 2.84 Å", "O3, O4, O8 and O9": "2 Co at 1.82 to 1.91 Å (81° apart) and 3 Sr at 2.52 to 2.81 Å", "O5 and O6": "2 Co at 1.85 to 1.90 Å (81° apart), 2 Ba (1 at 2.74 to 2.75 and 1 at 3.24 to 3.25 Å) and 2 Sr at 2.75 to 2.77 Å", "O7, O10 and O11": "2 Co at 1.84 to 1.91 Å (81° apart), 1 Ba at 2.68 to 2.81 Å and 2 Sr at 2.58 to 2.79 Å", "O12": "2 Co at 1.85 and 1.90 Å (81° apart), 2 Sr at 2.75 and 3.25 Å and 2 Ba at 2.77 Å"}, "shortest_distances_of_other_pairs_Å": {"Co–Co": 2.43, "Sr–Co": 3.16, "Ba–Co": 3.28, "Ba–Sr": 3.89, "Sr–Sr": 3.95}, "lowest_mixture_of_other_formulas": [{"formula": "Sr6Co5O15", "space_group": "R3", "share_of_atoms": 0.354, "formation_energy_eV_per_atom": -2.112, "structure_is_from": "the Materials Project"}, {"formula": "SrCo3O6", "space_group": "C2", "share_of_atoms": 0.273, "formation_energy_eV_per_atom": -1.619, "structure_is_by_analogy": true}, {"formula": "BaCoO3", "space_group": "P6_3/mmc", "share_of_atoms": 0.25, "formation_energy_eV_per_atom": -1.956, "structure_is_from": "the Materials Project"}, {"formula": "SrO2", "space_group": "C2/c", "share_of_atoms": 0.123, "formation_energy_eV_per_atom": -2.196, "structure_is_from": "OQMD"}], "energy_above_that_mixture_meV_per_atom": 8}, "structure": {"cell": {"a": 4.857, "b": 5.493, "c": 9.395, "alpha": 90.08, "beta": 90.67, "gamma": 90.04}, "sites": [["Ba", "1a", 0, 0, 0], ["Sr", "1a", 0.012, 0.5001, 0.5017], ["Sr", "1a", 0.5037, 0.4987, 0.1692], ["Sr", "1a", 0.5166, 0.9993, 0.6674], ["Co", "1a", 0.1764, 0.4996, 0.8305], ["Co", "1a", 0.3529, 0.9996, 0.3406], ["Co", "1a", 0.6764, 0.4997, 0.8301], ["Co", "1a", 0.8534, 0.9999, 0.3404], ["O", "1a", 0.0954, 0.2273, 0.2662], ["O", "1a", 0.1058, 0.7722, 0.2661], ["O", "1a", 0.1191, 0, 0.4922], ["O", "1a", 0.4083, 0.4997, 0.6797], ["O", "1a", 0.4327, 0.7234, 0.908], ["O", "1a", 0.4354, 0.2757, 0.9077], ["O", "1a", 0.5892, 0.0004, 0.1886], ["O", "1a", 0.6084, 0.2252, 0.4153], ["O", "1a", 0.6175, 0.7742, 0.4149], ["O", "1a", 0.9144, 0.7223, 0.752], ["O", "1a", 0.9173, 0.2769, 0.7519], ["O", "1a", 0.9367, 0.5, 0.9827]], "relaxed_in": "r²SCAN+U (U = 2.3 eV on Co)", "before_relaxation": {"source": "a calculated one from the Alexandria database", "space_group": "Pm", "cell": {"a": 4.919, "b": 5.56, "c": 9.483, "beta": 90.45}, "sites": [["Ba", "1a", 0, 0, 0], ["Sr", "1a", 0.4817, 0, 0.3326], ["Sr", "1b", 0.4981, 0.5, 0.8299], ["Sr", "1b", 0.9896, 0.5, 0.4976], ["Co", "1a", 0.1389, 0, 0.6585], ["Co", "1a", 0.6395, 0, 0.6582], ["Co", "1b", 0.3323, 0.5, 0.1695], ["Co", "1b", 0.8324, 0.5, 0.169], ["O", "1a", 0.4026, 0, 0.8095], ["O", "1a", 0.8733, 0, 0.5074], ["O", "1b", 0.0752, 0.5, 0.0171], ["O", "1b", 0.5995, 0.5, 0.3193], ["O", "2c", 0.0926, 0.2784, 0.2475], ["O", "2c", 0.379, 0.2245, 0.5839], ["O", "2c", 0.5756, 0.2775, 0.0917], ["O", "2c", 0.8908, 0.2265, 0.7329]]}}, "notes_on_the_results": {"notes": ["The crystal's structure is within 0.1 Å of space group Pm.", "The crystal's relaxation began in space group Pm with 20 atoms in the primitive cell, and didn't keep that symmetry.", "Through its 12 O, Ba shares faces with 2 Ba, 5 Sr and 6 Co, an edge with 1 Sr, and corners with 2 Ba, 4 Sr and 6 Co. Through its 9 O, Sr1 shares faces with 1 Sr and 3 Co, edges with 5 Sr and 3 Co, and corners with 4 Ba, 2 Sr and 3 Co. Through its 12 O, Sr2 shares faces with 4 Ba, 3 Sr and 6 Co, an edge with 1 Sr, and corners with 6 Sr and 6 Co. Through its 9 O, Sr3 shares faces with 1 Ba and 3 Co, edges with 1 Ba, 4 Sr and 3 Co, and corners with 6 Sr and 3 Co. Through its 6 O, each Co shares faces with 1 to 2 Ba, 2 to 4 Sr and 2 Co, edges with 1 to 2 Sr, and corners with 1 to 2 Ba and 2 to 4 Sr.", "The SrO₂ in the mixture lies 9 meV per atom below a measured form, which is in space group I4/mmm (COD 1010114).", "No other structure of this formula was found to lie lower.", "The magnetic order is undecided, since the lowest states are too close to rank with confidence.", "Occupations of the d shells' natural orbitals, out of 1 for each spin, with U = 2.3 eV on Co: Co4, majority 1.00 × 2, 0.99, 0.54 × 2 and minority 1.00, 0.99, 0.48, 0.38, 0.22; Co2, majority 1.00 × 2, 0.99, 0.54, 0.53 and minority 1.00, 0.99, 0.48, 0.38, 0.22; Co3, majority 1.00 × 2, 0.99, 0.54, 0.53 and minority 1.00, 0.99, 0.49, 0.37, 0.21; Co1, majority 1.00 × 2, 0.99, 0.54, 0.53 and minority 1.00, 0.99, 0.45, 0.40, 0.24.", "The electrons with a U may settle in several states, and this is the lowest that a search found in this cell. The orbitals with a U have less symmetry than the starting structure, and the atoms were free to follow."]}, "run_times": {"relaxation_and_ground_state": ["The learned potential PET-OMat, first guess at the structure, which DFT may not use (20 atoms): 15 s on 4 vCPUs (AMD EPYC).", "r²SCAN+U single point, 3 runs (20 atoms): from 24 s (50 k-points, light settings) to 72 s (48 k-points, spin-polarised) on 4 vCPUs (AMD EPYC), summing to 2.7 min.", "r²SCAN+U single point, 56 runs (spin-polarised): from 19 s (40 atoms, 12 k-points, light settings) to 3.3 min (40 atoms, 80 k-points) on 16 vCPUs, summing to 43 min.", "r²SCAN+U search for the lowest filling of the orbitals, 3 runs (20 atoms, 12 k-points, spin-polarised, light settings): 9.6 to 13 min each on 4 vCPUs (AMD EPYC), summing to 34 min.", "r²SCAN+U search for the lowest filling of the orbitals (40 atoms, 8 k-points, spin-polarised, light settings): 1.9 min on 16 vCPUs (AMD EPYC).", "r²SCAN+U relaxation, 12 runs (spin-polarised): from 38 s (20 atoms, 50 k-points, 2 steps) to 6.0 min (20 atoms, 64 k-points, 25 steps) on 16 vCPUs (AMD EPYC), summing to 23 min.", "r²SCAN+U single point with band energies, 2 runs (40 atoms, 80 k-points, spin-polarised): 2.2 min (bands at 15 k-points) and 3.5 min (bands at 81 k-points) on 16 vCPUs (AMD EPYC).", "Together these used 22 vCPU-hours."]}}